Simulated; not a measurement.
{"formula": "C13H20BrNO2", "space_group": "P-1", "property": "effective masses", "method": {"name": "r²SCAN+rVV10 without spin–orbit coupling or phonons, as the bare bands' conductivity masses, averaged over each edge's carriers at 300 K", "program": "The DFT code and BoltzTraP2 26.3.1"}, "notes": ["A carrier's mass is the harmonic mean over directions.", "The distance to the next band is the least at one k-point, among the states within 0.1 eV of the edge.", "A density-of-states mass gives the effective density of states at 300 K, and can lie under the conductivity mass where a band isn't parabolic.", "Values are capped at 50 mₑ. A heavier mass is only rough, and the interpolation's noise can make it far too light.", "Coordinates of k are in the reciprocal axes of the conventional cell.", "The remaining notes are on the crystal's structure and ground state.", "In a crystal of molecules, the gap in r²SCAN+rVV10 was typically 35 to 45% narrower than by G₀W₀ in our tests."], "values": {"electron_mass_mₑ": 7.1, "electron_masses_by_direction_mₑ": {"at 15° from [110]": 4.0, "at 11° from [1−10]": 5.8, "normal to the ab plane": "over 50"}, "electron_density_of_states_mass_mₑ": 5.3, "effective_density_of_conduction_states_at_300_K_per_cm3": 3.1e+20, "conduction_bottom_at": "zone-boundary point k = (0, 0.5, 0)", "distance_to_the_next_conduction_band_eV": 0.27, "hole_mass_mₑ": 9.8, "hole_masses_by_direction_mₑ": {"at 5° from [1−10]": 4.0, "at 4° from c": 26, "at 11° from [110]": "over 50"}, "hole_density_of_states_mass_mₑ": 7.0, "effective_density_of_valence_states_at_300_K_per_cm3": 4.6e+20, "valence_top_at": "zone-boundary point k = (0, 0.5, −0.5)", "distance_to_the_next_valence_band_eV": 0.07}, "structure": {"cell": {"a": 7.396, "b": 6.877, "c": 13.819, "alpha": 88.44, "beta": 80.31, "gamma": 74.57}, "sites": [["C", "2i", 0.0187, 0.2183, 0.2554], ["C", "2i", 0.0233, 0.2153, 0.081], ["C", "2i", 0.0369, 0.2428, 0.4368], ["C", "2i", 0.0554, 0.2516, 0.6092], ["C", "2i", 0.0514, 0.7397, 0.4649], ["C", "2i", 0.0841, 0.7451, 0.639], ["C", "2i", 0.2336, 0.2185, 0.4137], ["C", "2i", 0.2208, 0.909, 0.8113], ["C", "2i", 0.2508, 0.2281, 0.5857], ["C", "2i", 0.2327, 0.5414, 0.817], ["C", "2i", 0.3394, 0.2135, 0.488], ["C", "2i", 0.3778, 0.8647, 0.8729], ["C", "2i", 0.452, 0.0482, 0.879], ["H", "2i", 0.0148, 0.7335, 0.3147], ["H", "2i", 0.0621, 0.7585, 0.9774], ["H", "2i", 0.1081, 0.3226, 0.2376], ["H", "2i", 0.1118, 0.0645, 0.2463], ["H", "2i", 0.1085, 0.3236, 0.0767], ["H", "2i", 0.1129, 0.0607, 0.0781], ["H", "2i", 0.1158, 0.053, 0.8321], ["H", "2i", 0.1414, 0.44, 0.8178], ["H", "2i", 0.204, 0.7193, 0.4482], ["H", "2i", 0.3059, 0.2032, 0.3381], ["H", "2i", 0.2798, 0.9109, 0.7339], ["H", "2i", 0.3024, 0.5184, 0.8813], ["H", "2i", 0.335, 0.2207, 0.6437], ["H", "2i", 0.3289, 0.823, 0.9479], ["H", "2i", 0.3398, 0.1721, 0.9189], ["H", "2i", 0.3367, 0.5215, 0.7503], ["H", "2i", 0.41, 0.7976, 0.2086], ["H", "2i", 0.4904, 0.1992, 0.4697], ["H", "2i", 0.4307, 0.988, 0.079], ["H", "2i", 0.4951, 0.7376, 0.8415], ["O", "2i", 0.257, 0.7071, 0.6186], ["O", "2i", 0.4851, 0.8917, 0.2171], ["N", "2i", 0.1069, 0.7531, 0.8217], ["Br", "2i", 0.2329, 0.6366, 0.1354]], "relaxed_in": "r²SCAN+rVV10", "starting_structure": "a measured one from the Crystallography Open Database"}, "ground_state": {"method": "r²SCAN+rVV10", "program": "dft", "energy_above_hull_meV_per_atom": 165, "magnetic_order": "none"}, "notes_on_the_results": {"notes": ["The conduction band comes within 0.02 eV of its bottom at the zone-boundary point k = (0, 0.5, −0.5) too.", "Electrons, whose edge lies at the zone-boundary point k = (0, 0.5, 0): 4.03 mₑ at 15° from [110], 5.81 at 11° from [1−10] and 1300 normal to the ab plane, with a harmonic mean of 7.12. Their band comes within 0.02 eV of that edge at the zone-boundary point k = (0, 0.5, −0.5), where the gap counts as direct. Their density-of-states mass, with all bands and valleys, is 5.30 mₑ. At the edge's own wavevector, the next band lies 0.41 eV higher. Among the states within 0.1 eV of the edge, that vertical distance falls to about 0.27 eV.", "Holes, whose edge lies at the zone-boundary point k = (0, 0.5, −0.5): 3.99 mₑ at 5° from [1−10], 26.2 at 4° from c and 56 at 11° from [110], with a harmonic mean of 9.79. Their density-of-states mass, with all bands and valleys, is 7.00 mₑ. At the edge's own wavevector, the next band lies 0.10 eV lower. Among the states within 0.1 eV of the edge, that vertical distance falls to about 0.07 eV.", "The remaining notes are on the crystal's structure and ground state.", "Its volume ends 7% smaller than in the measured structure from which it began. The calculation leaves out thermal and zero-point expansion."], "on_the_method": {"known_error": "We have no test on crystals of molecules or on bands as narrow as its electrons' and holes', whose masses depend strongly on the functional, and whose real carriers often hop as small polarons."}}, "run_times": {"this_property": ["r²SCAN+rVV10 single point with band energies, 4 runs (74 atoms, 18 k-points): from 34 s (bands at 51 k-points) to 1.8 min (bands at 320 k-points) on 16 vCPUs (Intel Xeon), summing to 4.5 min.", "BoltzTraP2, band interpolation and Boltzmann transport (74 atoms, 11 bands, 212 irreducible k-points): 4 s on 4 vCPUs (AMD EPYC).", "Together these used 73 vCPU-minutes."]}}